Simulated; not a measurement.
{"formula": "ScNb4C4", "space_group": "I4/m", "property": "electric field gradients and quadrupole couplings", "method": {"name": "r²SCAN", "program": "dft", "known_error": "In our tests on 74 crystals, 83 quadrupole couplings of various elements lay typically 10% from the measured ones, and within 25% four times in five, though small ones can be far off."}, "notes": ["The gradients are for atoms at rest. Vzz is the tensor's principal value of largest size. A coupling is the size of eQVzz/h, for the isotope's tabulated quadrupole moment Q (Stone, IAEA, INDC(NDS)-0833, 2021)."], "caution": "Some of these results are doubtful; see the notes after them.", "values": {"sites": {"Sc": {"Vzz_1e21_V_per_m2": 7.0, "asymmetry": 0.0, "isotope": "45Sc", "quadrupole_coupling_size_MHz": 37.3, "highest_NQR_line_MHz": 7.98}, "Nb": {"Vzz_1e21_V_per_m2": 5.87, "asymmetry": 0.07, "Vzz_axis": "at right angles to c (towards a neighbouring C)", "isotope": "93Nb", "quadrupole_coupling_size_MHz": 45.4, "highest_NQR_line_MHz": 7.57}, "C": {"Vzz_1e21_V_per_m2": -0.82, "asymmetry": 0.15}}}, "structure": {"cell": {"a": 7.18, "c": 4.446}, "sites": [["Sc", "2a", 0, 0, 0], ["Nb", "8h", 0.1808, 0.3841, 0], ["C", "8h", 0.0992, 0.6973, 0]], "relaxed_in": "r²SCAN", "starting_structure": "a calculated one from the Alexandria database"}, "ground_state": {"method": "r²SCAN", "program": "dft", "energy_above_hull_meV_per_atom": 0, "magnetic_order": "none"}, "notes_on_the_results": {"notes": ["Among the atoms of Nb, Vzz lies along 2 different directions.", "By Löwdin's projections, Nb's d orbitals hold 4.01 electrons, and dxy + dx²−y² − (dxz + dyz)/2 − dz² is −0.07, with z along the axis of Vzz. These counts move charge from anions to cations, so they compare only between sites with like neighbours, and to about 0.03 electron. A positive imbalance makes Vzz more positive, but uneven p orbitals, which aren't counted, often outweigh it.", "At Sc and C, a coarser mesh of k-points may change the gradient by up to a quarter, or by 0.04 × 10²¹ V/m² where it is small."]}, "run_times": {"this_property": ["r²SCAN single point with electric field gradients, 2 runs (9 atoms): 7 s (2,048 k-points) and 16 s (4,000 k-points) on 16 vCPUs (AMD EPYC).", "r²SCAN single point (9 atoms, 768 k-points): 17 s on 4 vCPUs (AMD EPYC).", "Together these used 7.3 vCPU-minutes."]}}